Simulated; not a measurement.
{"formula": "C5H10N10O2", "space_group": "P-1", "property": "relaxed structure and formation energy", "method": {"name": "r²SCAN+rVV10", "program": "dft", "known_error": "On molecular and organic crystals with hydrogen in our tests, none with a Hubbard U, it put 14 formation energies 0.1 eV per atom below their measured enthalpies, and made volumes 5% too small, on average. Its competing phases and elements may have used any of our builds. Put on one zero, their energies agreed within 0.13 meV per atom in nine of ten, but about one magnetic run in fifty ended in another state."}, "notes": ["The hull is built from a list of measured and predicted phases of these elements, in the same method. Most of those were relaxed by a learned potential and then loosely by DFT, which in a few left the potential's cell as it was.", "The formation energy leaves out zero-point energy, which matters with so much hydrogen, and in our tests those of compounds rich in N–H bonds lay 0.06 to 0.19 eV per atom below their measured enthalpies.", "The cohesive energy is relative to free atoms, and not to free molecules.", "An organic compound can lie far above the hull and still keep, since its bonds change only over high barriers.", "The groups are judged by their atoms' distances, and leave out bonds to metals.", "A label such as C1 counts that element's sites, in the structure's order.", "The formation energy is relative to graphite, H₂ molecules, O₂ molecules and N₂ molecules.", "Our list of phases has no other structure of this formula, so none was compared.", "In a crystal of molecules, the gap in r²SCAN+rVV10 was typically 35 to 45% narrower than by G₀W₀ in our tests."], "structure": {"cell": {"a": 7.091, "b": 7.836, "c": 10.076, "alpha": 103.68, "beta": 93.58, "gamma": 98.11}, "sites": [["C", "2i", 0.0188, 0.3579, 0.2263], ["C", "2i", 0.0882, 0.8123, 0.3948], ["C", "2i", 0.2289, 0.3392, 0.2351], ["C", "2i", 0.3097, 0.8155, 0.8136], ["C", "2i", 0.4248, 0.9912, 0.8093], ["H", "2i", 0.0158, 0.548, 0.6836], ["H", "2i", 0.0192, 0.5984, 0.8654], ["H", "2i", 0.058, 0.9172, 0.853], ["H", "2i", 0.0847, 0.8441, 0.6875], ["H", "2i", 0.2595, 0.25, 0.1411], ["H", "2i", 0.3161, 0.4694, 0.2482], ["H", "2i", 0.3292, 0.7892, 0.9145], ["H", "2i", 0.3511, 0.7082, 0.7366], ["H", "2i", 0.3996, 0.02, 0.7092], ["H", "2i", 0.424, 0.0174, 0.1727], ["O", "2i", 0.062, 0.882, 0.0788], ["O", "2i", 0.2224, 0.7093, 0.1647], ["N", "2i", 0.0245, 0.8693, 0.2908], ["N", "2i", 0.1077, 0.8159, 0.1754], ["N", "2i", 0.1025, 0.8159, 0.7821], ["N", "2i", 0.131, 0.7731, 0.496], ["N", "2i", 0.2828, 0.2552, 0.3457], ["N", "2i", 0.3063, 0.3477, 0.4635], ["N", "2i", 0.3338, 0.4159, 0.5771], ["N", "2i", 0.3363, 0.4128, 0.8861], ["N", "2i", 0.3591, 0.2753, 0.8947], ["N", "2i", 0.3767, 0.1333, 0.9206]], "relaxed_in": "r²SCAN+rVV10", "before_relaxation": {"source": "a measured one from the Crystallography Open Database", "space_group": "P-1", "cell": {"a": 7.296, "b": 7.97, "c": 10.126, "alpha": 103.98, "beta": 94.64, "gamma": 97.67}, "sites": [["C", "2i", 0.0092, 0.353, 0.2264], ["C", "2i", 0.0844, 0.8117, 0.3937], ["C", "2i", 0.2141, 0.3365, 0.2299], ["C", "2i", 0.3099, 0.8201, 0.8085], ["C", "2i", 0.418, 0.9933, 0.8022], ["H", "2i", 0.0116, 0.5631, 0.6886], ["H", "2i", 0.0291, 0.6012, 0.8524], ["H", "2i", 0.0729, 0.9016, 0.8577], ["H", "2i", 0.0798, 0.8557, 0.7072], ["H", "2i", 0.2369, 0.266, 0.1397], ["H", "2i", 0.2884, 0.4544, 0.2461], ["H", "2i", 0.3422, 0.7986, 0.8992], ["H", "2i", 0.3447, 0.7242, 0.7376], ["H", "2i", 0.3814, 0.0184, 0.7135], ["H", "2i", 0.4469, 0.0121, 0.1903], ["O", "2i", 0.0646, 0.8828, 0.0792], ["O", "2i", 0.2176, 0.7135, 0.1697], ["N", "2i", 0.0227, 0.8732, 0.2893], ["N", "2i", 0.1063, 0.8191, 0.1771], ["N", "2i", 0.106, 0.8207, 0.7859], ["N", "2i", 0.1237, 0.7703, 0.4926], ["N", "2i", 0.2774, 0.2533, 0.338], ["N", "2i", 0.302, 0.3481, 0.4562], ["N", "2i", 0.3304, 0.4195, 0.5688], ["N", "2i", 0.3488, 0.4102, 0.8786], ["N", "2i", 0.3651, 0.2751, 0.8891], ["N", "2i", 0.3772, 0.1335, 0.9165]]}}, "values": {"formation_energy_eV_per_atom": 0.072, "energy_above_hull_meV_per_atom": 462, "cohesive_energy_eV_per_atom": 4.21, "band_gap_eV": 3.55, "gap_is_direct": false, "least_direct_gap_eV": 3.57, "density_g_per_cm3": 1.5, "volume_Å3_per_atom": 9.92, "magnetic_order": "none", "covalent_groups_of_non_metals_per_formula_unit": {"C4H10N7": 1, "CN3O2": 1}, "dimensions_of_bonding": 0, "is_polar": false, "nearest_neighbours_Å": {"H–N": 1.03, "C–H": 1.09, "N–N": 1.13, "C–N": 1.17, "O–N": 1.24}, "neighbours": {"C1, C3, C4 and C5": "2 H at 1.09 Å (109 to 110° apart), 1 N at 1.48 to 1.49 Å and 1 C at 1.51 to 1.52 Å (N–C–C 109 to 113°)", "C2": "2 N at 1.17 and 1.31 Å (172° apart)", "H1, H2, H5, H6, H7, H8, H9 and H10": "1 C at 1.09 Å", "H3": "1 N at 1.03 Å, facing 1 O at 1.90 Å (N–H···O 159°)", "H4": "1 N at 1.03 Å, facing 1 N at 1.94 Å (N–H···N 145°)", "O1 and O2": "1 N at 1.24 to 1.25 Å", "N1": "1 C at 1.31 Å and 1 N at 1.34 Å (C–N–N 114°)", "N2": "2 O at 1.24 and 1.25 Å and 1 N at 1.34 Å", "N3": "2 H at 1.03 Å (107° apart) and 2 C at 1.48 and 1.49 Å (C–N–C 113°)", "N4": "1 C at 1.17 Å", "N5 and N10": "1 N at 1.22 Å and 1 C at 1.48 Å (N–N–C 118°)", "N6 and N9": "2 N at 1.13 to 1.22 Å (172° apart)", "N7 and N8": "1 N at 1.13 Å"}, "lowest_mixture_of_other_formulas": [{"formula": "NH4CH2O2N", "space_group": "Ibam", "share_of_atoms": 0.407, "formation_energy_eV_per_atom": -0.731, "structure_is_from": "the Materials Project"}, {"formula": "C3H6N6", "space_group": "P2_1/c", "share_of_atoms": 0.37, "formation_energy_eV_per_atom": -0.23}, {"formula": "N2", "space_group": "P4_2/mnm", "share_of_atoms": 0.148, "formation_energy_eV_per_atom": -0.047, "structure_is_from": "the Materials Project"}, {"formula": "C", "share_of_atoms": 0.074}], "energy_above_that_mixture_meV_per_atom": 462}, "measured": ["Measured at 100 K: a = 7.296 Å, b = 7.970 Å, c = 10.126 Å, α = 103.98°, β = 94.64° and γ = 97.67° (Inorganic Chemistry, 2010; COD 4315285). The relaxed volume is 4.7% smaller. In the measured cell, the relaxed fractional coordinates put every atom but H within 0.13 Å of its measured place, and every H within 0.25 Å. A measured place of H is often rough, above all where it was found with X-rays, which hardly see H and put it too near the atom that it is bonded to.", "Measured: volume 10.41 Å³/atom (100 K, diffraction)."], "notes_on_the_results": {"notes": ["DFT reaches this structure both by itself and after a learned potential has taken the relaxation's first steps. No distortion of lower symmetry was looked for, except any that an order of spins or orbitals brings, so the crystal may be unstable against one.", "The strongest bonds, judged by their lengths, form separate C₄H₁₀N₇ and CO₂N₃ groups, and the shortest contact between those is H–O at 1.90 Å. Between atoms other than H it is N–N at 2.85 Å.", "The relaxed crystal is itself among the listed phases, and the Materials Project or the COD lists a sample in its space group.", "No moments survive from a start with parallel spins.", "The band gap is indirect, from the zone-boundary point k = (0.5, −0.5, 0.5) to the zone-boundary point k = (0.5, −0.5, 0). The least direct gap lies at the zone-boundary point k = (0.5, −0.5, 0.5). Here k is in the reciprocal axes of the conventional cell."]}, "run_times": {"relaxation_and_ground_state": ["The learned potential PET-MAD, first guess at the structure, which DFT may not use (54 atoms): 39 s on 4 vCPUs (AMD EPYC).", "r²SCAN+rVV10 single point, 2 runs (54 atoms, 18 k-points, spin-polarised): 12 to 13 s each on 16 vCPUs (AMD EPYC).", "r²SCAN+rVV10 relaxation, 4 runs (54 atoms): from 11 s (18 k-points, 2 steps) to 31 s (18 k-points, 15 steps) on 16 vCPUs (AMD EPYC), summing to 80 s.", "r²SCAN+rVV10 single point with band energies, 3 runs (54 atoms, 18 k-points): from 9 s (bands at 15 k-points) to 25 s (bands at 108 k-points) on 16 vCPUs (AMD EPYC), summing to 52 s.", "Together these used 44 vCPU-minutes."]}}